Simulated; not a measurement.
{"series": "OH replaced by X (5.1 per nm², or 7/2 for each (1×1) cell of the unreconstructed face), on a rearranged form of hydroxylated β-Ga₂O₃(010), with terminal OH and bridging OH", "what_changes": "the halogen X", "about": "These values are gathered from the members' own records, and the series may have further members that aren't given here. A pair of members is compared in the methods that have both. The methods disagree on it if two put it in opposite orders, each by more than any stated margin, and it's otherwise too close to tell if one is within that margin. Signs are counted likewise. A percentage is null where the mean size is within the margin. Agreement between methods doesn't show that they're right.", "quantities": [{"quantity": "the mean energy of OH(surface) + HX(g) → X(surface) + H₂O(g), in eV", "methods_and_checks": ["r²SCAN+rVV10, on the lowest structures that a search on learned potentials and DFT's relaxations found. A mean or a change counts from the starting surface. RPBE, rev-vdW-DF2 and HSE06 are single points on the r²SCAN+rVV10 structures and lattice, and of those only rev-vdW-DF2 has dispersion. The cell keeps the untreated lattice, so a modified layer can be strained. Energies have no zero-point, thermal or spin–orbit terms, and none is a barrier. These values haven't been checked against measurements. The starting surface is a rearranged form, which a search with nothing added found below the surface as it was first made."], "members": [{"member": "F", "note": "The added atoms lie on the surface, and break none of its back bonds. The starting surface had 1 H₂O more.", "r²SCAN+rVV10": -0.27, "RPBE": -0.38, "rev-vdW-DF2": -0.23, "HSE06": -0.32}, {"member": "Cl", "note": "Back bonds broken in the cell, besides those of the atoms that were exchanged: 12 (2 of them to the starting surface's bridging OH, NHₓ or F). Added atoms that lie beneath a neighbour: 0. Atoms other than H, N, O, S and halogens that lie over 1.2 Å from the starting places that they best match: 7 Ga (up to 1.9 Å). New bonds among the surface's own atoms: 7 Ga–O. These changes count from the rearranged start. Of the back bonds of the surface as it was first made it breaks fewer (none), so some may only undo that rearrangement. New bonds to the starting surface's terminal groups aren't counted, though those can take part. The starting surface had 3 H₂O more.", "r²SCAN+rVV10": -0.28, "RPBE": -0.35, "rev-vdW-DF2": -0.31, "HSE06": -0.33}, {"member": "Br", "note": "Back bonds broken in the cell, besides those of the atoms that were exchanged: 11 (1 of them to the starting surface's bridging OH, NHₓ or F). Added atoms that lie beneath a neighbour: 0. Atoms other than H, N, O, S and halogens that lie over 1.2 Å from the starting places that they best match: 7 Ga (up to 2.0 Å). New bonds among the surface's own atoms: 7 Ga–O. These changes count from the rearranged start. Of the back bonds of the surface as it was first made it breaks fewer (none), so some may only undo that rearrangement. New bonds to the starting surface's terminal groups aren't counted, though those can take part. The starting surface had 3 H₂O more.", "r²SCAN+rVV10": -0.38, "RPBE": -0.4, "rev-vdW-DF2": -0.4, "HSE06": -0.39}], "agreement": {"margin": 0.03, "all methods": {"on_each_member's_sign": {"agree": 3, "disagree": 0}, "on_each_pair's_order": {"agree": 1, "disagree": 0, "too_close_to_tell": 2}}, "RPBE against r²SCAN+rVV10": {"on_each_member's_sign": {"agree": 3, "disagree": 0}, "on_each_pair's_order": {"agree": 1, "disagree": 0, "too_close_to_tell": 2}, "mean_difference": -0.0667, "mean_absolute_difference_as_percent_of_the_mean_size": 21.5, "mean_absolute_difference_in_changes_between_members_as_percent_of_their_mean_size": 81.8}, "rev-vdW-DF2 against r²SCAN+rVV10": {"on_each_member's_sign": {"agree": 3, "disagree": 0}, "on_each_pair's_order": {"agree": 2, "disagree": 0, "too_close_to_tell": 1}, "mean_difference": -0.00333, "mean_absolute_difference_as_percent_of_the_mean_size": 9.7, "mean_absolute_difference_in_changes_between_members_as_percent_of_their_mean_size": 63.6}, "HSE06 against r²SCAN+rVV10": {"on_each_member's_sign": {"agree": 3, "disagree": 0}, "on_each_pair's_order": {"agree": 2, "disagree": 0, "too_close_to_tell": 1}, "mean_difference": -0.0367, "mean_absolute_difference_as_percent_of_the_mean_size": 11.8, "mean_absolute_difference_in_changes_between_members_as_percent_of_their_mean_size": 36.4}}}, {"quantity": "the rise of the vacuum level over the slab's inside, in eV", "methods_and_checks": [{"for": ["F"], "about": "r²SCAN+rVV10, on the lowest structures that a search on learned potentials and DFT's relaxations found. A mean or a change counts from the starting surface. RPBE, rev-vdW-DF2 and HSE06 are single points on the r²SCAN+rVV10 structures and lattice, and of those only rev-vdW-DF2 has dispersion. The cell keeps the untreated lattice, so a modified layer can be strained. Energies have no zero-point, thermal or spin–orbit terms, and none is a barrier. These values haven't been checked against measurements. The starting surface is a rearranged form, which a search with nothing added found below the surface as it was first made."}, {"for": ["Cl", "Br"], "about": "r²SCAN+rVV10, on the lowest structures that a search on learned potentials and DFT's relaxations found. A mean or a change counts from the starting surface. RPBE, rev-vdW-DF2 and HSE06 are single points on the r²SCAN+rVV10 structures and lattice, and of those only rev-vdW-DF2 has dispersion. The cell keeps the untreated lattice, so a modified layer can be strained. Energies have no zero-point, thermal or spin–orbit terms, and none is a barrier. These values haven't been checked against measurements. The starting surface is a rearranged form, which a search with nothing added found below the surface as it was first made. A rebuilt layer's shift of levels depends on the structure that its search ended in, which all the methods share. In 76 such layers a second search moved it by a mean 22% (0.24 eV) in r²SCAN+rVV10, and by up to 2 eV, with a change of sign. It moved 78 plain overlayers' shifts by a mean 4%, and seven of those by 0.05 to 0.5 eV."}], "members": [{"member": "F", "r²SCAN+rVV10": 1.19, "RPBE": 1.15, "rev-vdW-DF2": 1.14, "HSE06": 1.23}, {"member": "Cl", "r²SCAN+rVV10": 1.94, "RPBE": 1.91, "rev-vdW-DF2": 1.82, "HSE06": 1.97}, {"member": "Br", "r²SCAN+rVV10": 1.6, "RPBE": 1.57, "rev-vdW-DF2": 1.47, "HSE06": 1.62}], "agreement": {"margin": 0.03, "all methods": {"on_each_member's_sign": {"agree": 3, "disagree": 0}, "on_each_pair's_order": {"agree": 3, "disagree": 0}}, "RPBE against r²SCAN+rVV10": {"on_each_member's_sign": {"agree": 3, "disagree": 0}, "on_each_pair's_order": {"agree": 3, "disagree": 0}, "mean_difference": -0.0333, "mean_absolute_difference_as_percent_of_the_mean_size": 2.1, "mean_absolute_difference_in_changes_between_members_as_percent_of_their_mean_size": 1.3}, "rev-vdW-DF2 against r²SCAN+rVV10": {"on_each_member's_sign": {"agree": 3, "disagree": 0}, "on_each_pair's_order": {"agree": 3, "disagree": 0}, "mean_difference": -0.1, "mean_absolute_difference_as_percent_of_the_mean_size": 6.3, "mean_absolute_difference_in_changes_between_members_as_percent_of_their_mean_size": 10.7}, "HSE06 against r²SCAN+rVV10": {"on_each_member's_sign": {"agree": 3, "disagree": 0}, "on_each_pair's_order": {"agree": 3, "disagree": 0}, "mean_difference": 0.03, "mean_absolute_difference_as_percent_of_the_mean_size": 1.9, "mean_absolute_difference_in_changes_between_members_as_percent_of_their_mean_size": 2.7}}}, {"quantity": "the energy to take off GaX₃(g), in eV", "methods_and_checks": ["r²SCAN+rVV10. Each value is one local removal from the lowest structure that a search found, with ligands from within 5 Å. What stays behind was only relaxed, so a value is an upper bound, and can jump by several eV between members with the atom that was within reach and how well its hole heals. All the methods share those structures, so their agreement doesn't make such a jump a trend in etching. None has been checked against a measurement. RPBE, rev-vdW-DF2 and HSE06 are single points on the r²SCAN+rVV10 structures and lattice, and of those only rev-vdW-DF2 has dispersion. The cell keeps the untreated lattice, so a modified layer can be strained. Energies have no zero-point, thermal or spin–orbit terms, and none is a barrier."], "members": [{"member": "F", "note": "Bonds cut: 3 Ga–O and 3 Ga–F. It had 2 of its 3 ligands, and took 1 from other atoms.", "r²SCAN+rVV10": 6.26, "RPBE": 3.53, "rev-vdW-DF2": 5.24, "HSE06": 5.18}, {"member": "Cl", "note": "Bonds cut: 4 Ga–O and 2 Ga–Cl. It had 1 of its 3 ligands, and took 2 from other atoms.", "r²SCAN+rVV10": 3.98, "RPBE": 1.17, "rev-vdW-DF2": 3.17, "HSE06": 2.85}, {"member": "Br", "note": "Bonds cut: 4 Ga–O and 2 Ga–Br. It had 1 of its 3 ligands, and took 2 from other atoms.", "r²SCAN+rVV10": 4.38, "RPBE": 1.4, "rev-vdW-DF2": 3.57, "HSE06": 3.04}], "agreement": {"margin": 0.03, "all methods": {"on_each_member's_sign": {"agree": 3, "disagree": 0}, "on_each_pair's_order": {"agree": 3, "disagree": 0}}, "RPBE against r²SCAN+rVV10": {"on_each_member's_sign": {"agree": 3, "disagree": 0}, "on_each_pair's_order": {"agree": 3, "disagree": 0}, "mean_difference": -2.84, "mean_absolute_difference_as_percent_of_the_mean_size": 58.3, "mean_absolute_difference_in_changes_between_members_as_percent_of_their_mean_size": 11.0}, "rev-vdW-DF2 against r²SCAN+rVV10": {"on_each_member's_sign": {"agree": 3, "disagree": 0}, "on_each_pair's_order": {"agree": 3, "disagree": 0}, "mean_difference": -0.88, "mean_absolute_difference_as_percent_of_the_mean_size": 18.1, "mean_absolute_difference_in_changes_between_members_as_percent_of_their_mean_size": 9.2}, "HSE06 against r²SCAN+rVV10": {"on_each_member's_sign": {"agree": 3, "disagree": 0}, "on_each_pair's_order": {"agree": 3, "disagree": 0}, "mean_difference": -1.18, "mean_absolute_difference_as_percent_of_the_mean_size": 24.3, "mean_absolute_difference_in_changes_between_members_as_percent_of_their_mean_size": 11.4}}}]}